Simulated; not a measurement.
{"formula": "NaBa2IO6", "space_group": "Fm-3m", "property": "spin–orbit splittings at the band edges", "method": {"name": "r²SCAN with spin–orbit coupling", "program": "dft", "known_error": "In our tests on 11 semiconductors with no atom heavier than tellurium, r²SCAN's split-off energies were typically 5% under the measured ones (in Carrier and Wei, arXiv:cond-mat/0403409), while its gaps are usually too narrow, and its spin splittings have had only one test against measurement (Sakano et al., arXiv:1205.3005)."}, "notes": ["The bands, and so the gap, were made self-consistent with spin–orbit coupling, with no atom moved.", "The crystal has an inversion, which with time reversal keeps every level twofold, so no band's spins are split.", "The remaining notes are on the crystal's structure and ground state.", "The gap in r²SCAN is typically 20 to 30% too narrow, by our tests."], "values": {"r²SCAN_gap_without_the_coupling_eV": 3.26, "r²SCAN_gap_with_the_coupling_eV": 3.26, "valence_top_at": "Γ", "conduction_bottom_at": "Γ", "valence_split_off_energy_eV": 0.018, "valence_spin_splitting_meV": 0, "valence_spin_splitting_coefficient_α_eV_Å": 0, "conduction_spin_splitting_meV": 0, "conduction_spin_splitting_coefficient_α_eV_Å": 0}, "structure": {"cell": {"a": 8.344}, "sites": [["Na", "4a", 0, 0, 0], ["Ba", "8c", 0.25, 0.25, 0.25], ["I", "4b", 0.5, 0.5, 0.5], ["O", "24e", 0.2744, 0, 0]], "relaxed_in": "r²SCAN", "starting_structure": "a calculated one from the Materials Project"}, "ground_state": {"method": "r²SCAN", "program": "dft", "energy_above_hull_meV_per_atom": 0, "magnetic_order": "none"}, "notes_on_the_results": {"notes": ["Without the coupling, the valence edge at Γ is a threefold level. With it, the edge there is fourfold, counting spins, and a twofold level lies 18 meV lower, which is the split-off energy.", "Without the coupling, the conduction edge isn't a threefold level that lies clear of the other bands, so it gets no split-off energy."]}, "run_times": {"this_property": ["r²SCAN+SOC single point with band energies (10 atoms, 4×4×4 k-mesh, with a search for the band edges over many further k-points): 5 s on 16 vCPUs (AMD EPYC)."]}}